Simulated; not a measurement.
{"formula": "MgCd3S4", "space_group": "P-43m", "property": "point defect", "of": {"defect": "Al on Mg's site"}, "method": {"name": "r²SCAN+rVV10 supercell at one k-point, searched from several starting structures in PBEsol, corrected for its size, and set against HSE06's band edges", "program": "VASP 6.6.1, with our DFT code for the band edges and the permittivity, and pydefect 0.10.1 for the correction", "known_error": "Twenty donors' levels were 0.15 eV from measured ones on average, but the seven deeper than 0.1 eV were 0.4 off and the worst 1.4; formation energies were 0.5 eV off for Schottky and Frenkel pairs, nearly all in halides, and a like calculation of neutral oxygen vacancies was 0.8 eV off."}, "notes": ["Charges from +1 to −1 were calculated, in a supercell of 48 atoms whose images lie 10.0 Å apart. There, at one mean-value k-point, away from Γ, VASP relaxed eleven defect structures with PBEsol, and then, with r²SCAN+rVV10, the best at each charge that the defect held. A relaxation stops, often at its first step in the second functional, once it is predicted to gain under 4 meV more in the first or 8 meV in the second, and that gain is counted. One that runs out of steps may have up to 50 meV left. The size correction (after Kumagai and Oba) uses a static permittivity of 8.1.", "The remaining notes are on the crystal's structure and ground state.", "The gap in r²SCAN+rVV10 is typically 20 to 30% too narrow, by our tests."], "caution": "Some of these results are doubtful; see the notes after them.", "structure": {"cell": {"a": 5.798}, "sites": [["Mg", "1a", 0, 0, 0], ["Cd", "3c", 0, 0.5, 0.5], ["S", "4e", 0.2435, 0.2435, 0.2435]], "relaxed_in": "r²SCAN+rVV10", "starting_structure": "a calculated one from the Alexandria database"}, "values": {"host_band_gap_eV": 2.7, "stable_charges": [1, 0], "transition_levels": [{"charges": "+1/0", "above_valence_band_eV": 2.65, "below_conduction_band_eV": 0.04, "kind": "shallow donor"}], "formation_energy_with_fermi_level_at_valence_band_top_eV": {"+1": -2.11, "0": 0.55}, "formation_energy_with_fermi_level_in_mid_gap_eV": -0.76, "growth_for_these_energies": {"favours_the_defect": "most", "chemical_potentials_from_elements_at_0_K_eV": {"Al": -0.89, "Mg": -1.83}, "in_equilibrium_with": ["the phases into which the crystal would decompose, in its place", "elemental Cd", "solid CdS from the Materials Project", "solid MgS from the Materials Project", "solid CdAl₂S₄ from the Materials Project"]}}, "ground_state": {"method": "r²SCAN+rVV10", "program": "our DFT code", "energy_above_hull_meV_per_atom": 17, "magnetic_order": "none"}, "notes_on_the_results": {"notes": ["Aligned by the mean electrostatic potential, HSE06's valence-band top lies 0.38 eV below r²SCAN+rVV10's, and its conduction-band bottom 0.22 eV above r²SCAN+rVV10's, whose gap is 2.09 eV with the supercell's settings. Unless it is said below, a deep level stays put while those edges move, so its depth changes by that edge's shift.", "The level (+1/0) is shallow: no deeper state of its electron was found by a search that began in PBEsol, and a hydrogen-like model with a calculated band mass of 0.2 free-electron masses binds it by roughly 0.042 eV.", "At a charge of +1, it has 4 S at 2.28 Å, where Mg had 4 S at 2.45 Å.", "These energies put the crystal 17 meV per atom above its competing phases of other formulas, which is within the functional's error, so it is taken as level with them, which narrows the chemical potentials' range or fixes them.", "With the Fermi level at the valence-band top, the formation energy is 4.98 eV at a charge of −1. By these runs that charge is never stable, and in a larger cell the defect may not keep it.", "With the Fermi level less than 2.11 eV above the valence-band top its energy is below zero, so it would form until it had pushed the Fermi level back.", "Only the nearest neighbours are listed, so longer bonds may be left out. HSE06 often makes so wide a gap too narrow, by a few tenths of an eV or, in the widest, by over 2 eV, so levels may lie further from one edge or both than is given, and one just inside the true gap may be missed. The edges' error also passes into the formation energies of charged states, and of those with a shallow or localised carrier."]}, "run_times": {"this_property": ["Our DFT code, r²SCAN single point, 2 runs (8 atoms): 6 s (54 k-points) and 8 s (256 k-points) on 4 vCPUs (AMD EPYC).", "Our DFT code, r²SCAN single point with band energies, 3 runs (8 atoms): from 7 s (54 k-points, bands at 2 k-points) to 9 s (54 k-points, bands at 19 k-points) on 4 vCPUs (AMD EPYC), summing to 24 s.", "Our DFT code, HSE06 single point (8 atoms, 54 k-points): 14 s on 16 vCPUs (AMD EPYC).", "Our DFT code, r²SCAN DFPT Γ-point phonons, permittivity and Born charges with their ground state (8 atoms, 5×5×5 k-mesh, further k-points of its own for the field's response): 25 s on 16 vCPUs (AMD EPYC).", "pydefect, finite-size charge corrections, 10 runs: 2 to 3 s each on 4 vCPUs (AMD EPYC), summing to 22 s.", "Its runs, timed or not, include those on the perfect crystal, and any on an element, but not those behind its hull of competing phases."]}}